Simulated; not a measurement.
{"formula": "Ca5Sn2Bi6", "space_group": "Pbam", "property": "electric field gradients and quadrupole couplings", "method": {"name": "r²SCAN+rVV10", "program": "dft", "known_error": "In our tests on 74 crystals, 83 quadrupole couplings of various elements lay typically 10% from the measured ones, and within 25% four times in five, though small ones can be far off."}, "notes": ["The gradients are for atoms at rest. Vzz is the tensor's principal value of largest size. A coupling is the size of eQVzz/h, for the isotope's tabulated quadrupole moment Q (Stone, IAEA, INDC(NDS)-0833, 2021, and for Bi arXiv:2503.19488). A site's number counts its element's sites in the structure's order. The gradients are calculated with harder PAW data than usual, which can change the gradients at elements other than Bi by about a tenth.", "Spin–orbit coupling is left out, which can move the gradients at and beside Sn and Bi. In our tests it moved some heavy elements' by next to nothing, and Bi's in Bi₂Se₃ by over half.", "The remaining notes are on the crystal's structure and ground state.", "The ground state's band edges weren't searched for again with spin–orbit coupling, so its gap with that may be too wide. The ground state's two gaps alone don't show whether spin–orbit coupling has inverted the bands."], "caution": "Some of these results are doubtful; see the notes after them.", "values": {"sites": {"Ca1": {"Vzz_1e21_V_per_m2": 1.32, "asymmetry": 0.65, "isotope": "43Ca", "quadrupole_coupling_size_MHz": 1.3, "highest_NQR_line_MHz": 0.266}, "Ca2": {"Vzz_1e21_V_per_m2": -0.5, "asymmetry": 0.69, "isotope": "43Ca", "quadrupole_coupling_size_MHz": 0.492, "highest_NQR_line_MHz": 0.1}, "Ca3": {"Vzz_1e21_V_per_m2": 1.83, "asymmetry": 0.49, "isotope": "43Ca", "quadrupole_coupling_size_MHz": 1.81, "highest_NQR_line_MHz": 0.377}, "Sn": {"Vzz_1e21_V_per_m2": -1.82, "asymmetry": 0.42}, "Bi1": {"Vzz_1e21_V_per_m2": -93.5, "asymmetry": 0.36, "Vzz_axis": "at 89° to its shortest bond (to Sn)", "isotope": "209Bi", "quadrupole_coupling_size_MHz": 954, "highest_NQR_line_MHz": 157}, "Bi2": {"Vzz_1e21_V_per_m2": 84.6, "asymmetry": 0.3, "Vzz_axis": "at 13° to its shortest bond (to Sn)", "isotope": "209Bi", "quadrupole_coupling_size_MHz": 864, "highest_NQR_line_MHz": 143}, "Bi3": {"Vzz_1e21_V_per_m2": 76.3, "asymmetry": 0.05, "Vzz_axis": "towards a neighbouring Sn", "isotope": "209Bi", "quadrupole_coupling_size_MHz": 779, "highest_NQR_line_MHz": 130}}}, "structure": {"cell": {"a": 12.974, "b": 14.179, "c": 4.55}, "sites": [["Ca", "2a", 0, 0, 0], ["Ca", "4g", 0.1412, 0.2443, 0], ["Ca", "4g", 0.1466, 0.551, 0], ["Sn", "4h", 0.2061, 0.8808, 0.5], ["Bi", "4g", 0.1072, 0.7825, 0], ["Bi", "4h", 0.0649, 0.3939, 0.5], ["Bi", "4h", 0.1637, 0.0831, 0.5]], "relaxed_in": "r²SCAN+rVV10", "starting_structure": "a guess, made by putting other elements into another crystal's structure, and relaxing or resizing it with learned potentials"}, "ground_state": {"method": "r²SCAN+rVV10", "program": "dft", "energy_above_hull_meV_per_atom": 9, "magnetic_order": "none"}, "notes_on_the_results": {"notes": ["By Löwdin's projections, Bi1's p orbital along the axis of Vzz holds 1.51 electrons, and the two across it 1.03 each on average; Bi2's p orbital along the axis of Vzz holds 0.98 electrons, and the two across it 1.41 each on average; Bi3's p orbital along the axis of Vzz holds 1.05 electrons, and the two across it 1.47 each on average. These counts move charge from anions to cations, so they compare only between sites with like neighbours, and to about 0.03 electron. In our tests such counts followed large changes of a gradient, but not always those of about 10%.", "At Ca1, Ca2, Ca3 and Sn, a coarser mesh of k-points may change the gradient by up to a quarter, or by 0.04 × 10²¹ V/m² where it is small.", "The remaining notes are on the crystal's structure and ground state.", "The ground state's bands, in r²SCAN+rVV10, touch or overlap only slightly, and that functional can close a real gap."]}, "run_times": {"this_property": ["r²SCAN+rVV10 single point with electric field gradients, 2 runs (26 atoms, 800 eV cutoff): 3.0 min (84 k-points) and 4.2 min (126 k-points) on 16 vCPUs (Intel Xeon).", "r²SCAN+rVV10 single point (26 atoms, 108 k-points): 83 s on 16 vCPUs (Intel Xeon).", "Together these used 2.3 vCPU-hours."]}}